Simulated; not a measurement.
{"formula": "Zr2V3Rh", "space_group": "R-3m", "property": "magnetic ground state among collinear orders", "method": {"name": "r²SCAN", "program": "dft", "known_error": "On metals of V to Ni other than oxides and halides in our tests, it told rightly whether a magnet has a net moment or is an antiferromagnet in 82 of 96, made strong magnets' net moments 14% too large on average, and gave moments to 13 of 22 that have no magnetic order. Its competing phases and elements may have used any of our builds. Put on one zero, their energies agreed within 0.13 meV per atom in nine of ten, but about one magnetic run in fifty ended in another state."}, "values": {"magnetic_order": "none", "kind_of_order_is_decided_in_this_method": true, "net_moment_μB_per_formula_unit": 0.0}, "structure": {"cell": {"a": 5.177, "c": 12.784}, "sites": [["Zr", "6c", 0, 0, 0.3748], ["V", "9d", 0.5, 0, 0.5], ["Rh", "3a", 0, 0, 0]], "relaxed_in": "r²SCAN", "starting_structure": "a calculated one from the Alexandria database"}, "ground_state": {"method": "r²SCAN", "program": "dft", "energy_above_hull_meV_per_atom": 0}, "notes_on_the_results": {"notes": ["No lower state came from starting with parallel or opposed spins."]}}